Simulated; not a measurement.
{"what": "The passage of one F atom through graphene with a divacancy whose 4 rim atoms are replaced by N and O in turn.", "series": ["Non-metal atoms through graphene with a divacancy whose 4 rim atoms are replaced by N and O in turn (the atom changes)", "F atoms through openings in graphene (the opening changes)"], "method": "Plane-wave PAW DFT in VASP 6.6.1, with Gaussian smearing of 0.05 eV, and a correction of the energy for the cell's dipole. Structures, and every value that names no other method, are from r²SCAN+rVV10 on a shifted 2×2 k-mesh, at its own lattice constant. Structures, paths and vibrations are on quicker settings (450 eV, coarser grids and softer datasets), and the values under energies are single points at 500 eV. At each minimum and top the next lower total moment was tried too. So was the next higher, if the free guest and the empty sheet have that much, if moments were opposed, or if the gap for turning a spin was under 1.2 eV. Where a low-lying state had two or more unpaired electrons on separate atoms, one start with those opposed was tried as well. The values of HSE06+D3(BJ), rev-vdW-DF2, RPBE+D3(0) are single points at those structures, from r²SCAN+rVV10's lowest spin state and any of another total within 0.4 eV, and not their own minima or saddles. D3 is added by the library dftd3, with no three-body term. Each value under energies includes the change that r²SCAN+rVV10 gave on a shifted 4×4 k-mesh. The periodic cell is neutral, with one guest, and the sheet free-standing, with no substrate or field. Spin is collinear, with no spin–orbit coupling. Energies are static, with no zero-point or thermal terms, except where they say so.", "search": "The learned potential PET-MAD-S 1.6 proposed the structures: it dropped the atom on up to ten spots of each face (or of one, where they're alike) and put it at 16 random places in the sheet, all within 2.5 Å of the defect's middle, and relaxed 2 ways through, of which 1 had its minima relaxed in DFT. The minima and tops given here were then relaxed in r²SCAN+rVV10, with every atom free and the cell fixed, by our own optimiser. A hop's images were roughly relaxed across it, each with a spring to its proposed place, and its saddle was then converged with no spring. A saddle's order was tested only in the guest's own vibrations. The atom was also dropped into the widest channel in r²SCAN+rVV10 itself, and straight over the potential's best landing if that lay within the sheet and no other drop had reached it. The potential disfavours an unbonded atom, so DFT also tried it in the widest straight channel, which promised no lower way. The path is the lowest over all those hops, which may be joined through copies by symmetry. Hops that looked far lower than the highest weren't climbed. No path was tried on which the atom stays behind in place of one of the sheet's, or carries one away, so a lower route may exist.", "lab_check": "This kind missed its only measured barrier: r²SCAN+rVV10 gives 4.2 eV for H through flat graphene, four times the 1.0 eV that one lab infers for it (Sun et al., arXiv:1912.09220), perhaps of another process. H's binding to graphene is within 3% of a value inferred from its lifetime on graphite, and Si's bond in graphene's vacancy within 4% of its imaged length. Six of seven observed sites or moments are right. The exception is H on h-BN, which is seen on B in a thin film, and here rests unbonded. Nothing is checked for the chalcogenides, or for a barrier at a defect.", "known_errors": "The search can miss a lower path or minimum. Two random cases that were searched again, harder and from another seed, gave the same within 1 meV, which is too few to say how often. The cell's size is still untested for atoms. The other functionals are at the main one's lattice constant, so part of their spread is strain. In graphene and h-BN, RPBE gains about 0.8 eV for each Å by which the sheet's bonds lengthen in all, which can be most of a low barrier, and rev-vdW-DF2 a third of that. ", "definitions": "A minimum counts if the guest has pulled none of the sheet's atoms from its place and lies within 3.3 Å of the defect's axis, or else only where no other was found. A landing is the lowest such one that an atom dropped from that side relaxed into, which can lie within the sheet, or any lower one on the paths at over 0.5 Å from the middle on that side, if the way from there has the same top. A barrier is the path's top over that landing, so it leaves out the energy to get away again afterwards. The binding energy is the free atom's and the empty sheet's, less that of the deepest minimum that counts, which needn't lie on the path. A height is over the sheet's middle plane, as that lies about the atom. ", "empty_sheet": {"cell": "C66O2N2", "lattice_constant_A": 2.456, "faces_are_alike": true, "widest_straight_channel_radius_to_the_nuclei_A": 1.88, "buckling_A": 0.01, "cell_moment_muB": 0, "about": "It was relaxed from the lowest form that an earlier search, in our DFT code, had found from starts near the plain cut. One whose atoms have hopped to other sites could be lower.", "largest_move_as_the_opening_relaxed_A": 0.11}, "free_atom_moment_muB": {"r²SCAN+rVV10": 1.0, "HSE06+D3(BJ)": 1.0, "rev-vdW-DF2": 1.0, "RPBE+D3(0)": 1.0}, "energies": {"binding_energy_eV": {"r²SCAN+rVV10": 2.8, "HSE06+D3(BJ)": 2.66, "rev-vdW-DF2": 3.02, "RPBE+D3(0)": 2.67}, "top_over_the_free_atom_eV": {"r²SCAN+rVV10": 0.38, "HSE06+D3(BJ)": 0.56, "rev-vdW-DF2": 0.08, "RPBE+D3(0)": 0.6}, "deepest_minimum_over_half_a_molecule_of_F₂_eV": {"r²SCAN+rVV10": -1.96, "HSE06+D3(BJ)": -1.91, "rev-vdW-DF2": -1.84, "RPBE+D3(0)": -1.69}, "top_over_half_a_molecule_of_F₂_eV": {"r²SCAN+rVV10": 1.22, "HSE06+D3(BJ)": 1.32, "rev-vdW-DF2": 1.25, "RPBE+D3(0)": 1.58}, "deepest_minimum_over_an_adatom_on_the_perfect_sheet_eV": {"r²SCAN+rVV10": -1.29, "HSE06+D3(BJ)": -1.42, "rev-vdW-DF2": -1.13, "RPBE+D3(0)": -1.14}, "top_over_an_adatom_on_the_perfect_sheet_eV": {"r²SCAN+rVV10": 1.89, "HSE06+D3(BJ)": 1.8, "rev-vdW-DF2": 1.97, "RPBE+D3(0)": 2.14}}, "the_guest's_vibrations_per_cm": {"about": "Harmonic, and negative where imaginary. The sheet is held still, so the top's lowest, which is taken as the one along the path, can be real. Those under about 100, or 200 for H, are within the noise.", "at_the_landing_from_above": [259, 278, 562], "at_the_top": [-162, 441, 754]}, "what_zero_point_energy_would_add_to_the_barrier_eV": 0.01, "landing_from_above": {"height_A": 1.71, "nearest_neighbours_A": {"C": [1.44]}, "moment_in_the_guest's_paw_sphere_muB": 0.01, "guest_bader_charge_e": -0.61, "largest_move_of_a_sheet_atom_A": 0.46, "cell_moment_muB": {"r²SCAN+rVV10": 1.0, "HSE06+D3(BJ)": 1.0, "rev-vdW-DF2": 0.69, "RPBE+D3(0)": 0.83}}, "held_in_the_widest_channel": {"about": "In r²SCAN+rVV10 on the quicker settings, with the atom held at the height at which that is narrowest, and all else roughly relaxed on a spring. It needn't be a minimum or a saddle.", "over_the_free_atom_eV": 1.22}, "path": {"about": "From above to below, in r²SCAN+rVV10 on the quicker settings and the coarser mesh. Energies count from the landing from above, and the images' include the smearing's entropy. Images are only roughly relaxed, on springs, and can lie a few per cent over a saddle. Of two humps in a hop that mirror each other only one was climbed.", "steps": [{"minimum_eV": 0.0, "height_A": 1.71, "nearest_neighbours_A": {"C": [1.44]}}, {"hop": "it gave no reliable top, but its images lie well under the highest hop's", "highest_image_eV": 1.6}, {"minimum_eV": 1.53, "height_A": 2.05, "nearest_neighbours_A": {"N": [2.13]}}, {"hop": "climbed", "top_eV": 3.15, "images_height_A": [2.05, 1.69, 1.19, 0.71, 0.17, -0.22, -0.81, -1.27, -1.79, -2.05, -2.15, -1.76, -1.74], "images_eV": [1.53, 1.59, 1.96, 2.5, 3.03, 3.15, 2.39, 1.88, 1.55, 1.53, 1.53, 1.16, 1.0], "images_cell_moment_muB": [1.0, 1.0, 1.0, 0.0, 0.0, 0.0, 0.0, 1.0, 1.0, 1.0, 1.0, 1.0, 1.0]}, {"minimum_eV": 1.0, "height_A": -1.74, "nearest_neighbours_A": {"C": [1.52]}}, {"hop": "not climbed, as it looked far lower than the highest"}, {"minimum_eV": 0.95, "height_A": -1.78, "nearest_neighbours_A": {"C": [1.53]}}, {"hop": "not climbed, as it looked far lower than the highest"}, {"minimum_eV": 1.11, "height_A": -1.8, "nearest_neighbours_A": {"C": [1.57]}}, {"hop": "not climbed, as it looked far lower than the highest"}, {"minimum_eV": 1.03, "height_A": -1.79, "nearest_neighbours_A": {"C": [1.54]}}, {"hop": "not climbed, as it looked far lower than the highest"}, {"minimum_eV": 0.0, "height_A": -1.71, "nearest_neighbours_A": {"C": [1.44]}}], "crosses_this_far_from_the_axis_A": 0.7}, "structures": {"about": "Cartesian positions in Å, from r²SCAN+rVV10, of the guest and then of 24 of the sheet's atoms about its way.", "cell": [[14.737, 0.0, 0.0], [-7.368, 12.762, 0.0], [0.0, 0.0, 14.0]], "empty": ["C -1.79 2.49 0.00", "O -0.58 1.84 0.00", "C -1.82 3.90 0.00", "C 1.82 -3.90 0.00", "O 0.58 -1.84 0.00", "C 1.79 -2.49 0.00", "N 1.84 0.40 0.00", "C 2.99 -0.27 0.00", "C 0.62 2.51 0.00", "C 1.85 1.75 0.00", "C 0.63 3.90 0.00", "C 2.98 -1.73 0.00", "C 4.28 0.38 0.00", "C 3.07 2.50 0.00", "C -4.28 -0.38 0.00", "C -4.30 -1.79 0.00", "C -3.07 -2.50 0.00", "C -2.99 0.27 0.00", "N -1.84 -0.40 0.00", "C -4.24 2.45 0.00", "C -2.98 1.73 0.00", "C -0.63 -3.90 0.00", "C -1.85 -1.75 0.00", "C -0.62 -2.51 0.00"], "landing_from_above": ["F -0.44 -2.39 1.89", "C -1.79 2.49 -0.03", "O -0.58 1.84 -0.06", "C -1.82 3.90 -0.03", "C 1.82 -3.90 0.07", "O 0.57 -1.85 -0.05", "C 1.78 -2.50 0.01", "N 1.84 0.41 -0.08", "C 2.99 -0.28 -0.06", "C 0.62 2.51 -0.06", "C 1.85 1.75 -0.07", "C 0.63 3.91 -0.04", "C 2.98 -1.74 -0.04", "C 4.27 0.37 -0.06", "C 3.07 2.50 -0.06", "C -4.28 -0.37 0.01", "C -4.30 -1.78 0.03", "C -3.07 -2.49 0.08", "C -3.01 0.28 0.03", "N -1.85 -0.41 0.12", "C -4.24 2.45 -0.02", "C -2.98 1.73 -0.01", "C -0.62 -3.94 0.15", "C -1.87 -1.73 0.15", "C -0.57 -2.49 0.46"]}, "run_times": ["r²SCAN+rVV10 relaxations of the perfect sheet's unit in VASP, at eight lattice constants (2 atoms): 292 s on 8 vCPUs (AMD EPYC).", "r²SCAN+rVV10 relaxation in VASP, with any trials of other spin states, 11 runs (70 to 71 atoms): 1,140 to 7,298 s each on 16 vCPUs (AMD EPYC, Intel Xeon).", "a search for resting places and paths, by the learned potential PET-MAD-S 1.6 (71 atoms): 827 s on 8 vCPUs (AMD EPYC).", "r²SCAN+rVV10 relaxation of one image across its path, in VASP, 19 runs (71 atoms): 1,052 to 9,896 s each on 16 vCPUs (AMD EPYC, Intel Xeon).", "r²SCAN+rVV10 search for a saddle in VASP, which didn't settle (71 atoms): 18,136 s on 16 vCPUs (AMD EPYC).", "r²SCAN+rVV10 search for a saddle in VASP, with the guest's vibrations and any trials of other spin states there (71 atoms): 7,158 s on 16 vCPUs (AMD EPYC).", "single points in VASP, with any trials of other spin states, by r²SCAN+rVV10, rev-vdW-DF2, RPBE+D3(0), 3 runs (70 to 71 atoms): 3,869 to 8,127 s each on 16 vCPUs (AMD EPYC).", "single points in VASP, with any trials of other spin states, by r²SCAN+rVV10, HSE06+D3(BJ), 3 runs (70 to 71 atoms): 2,353 to 4,690 s each on 32 vCPUs (AMD EPYC, Intel Xeon).", "single points in VASP, with any trials of other spin states, by r²SCAN+rVV10 (70 atoms): 1,973 s on 16 vCPUs (Intel Xeon).", "the guest's vibrations by finite differences, in r²SCAN+rVV10, in VASP (71 atoms): 1,742 s on 16 vCPUs (AMD EPYC).", "single points in VASP, with any trials of other spin states, by r²SCAN+rVV10, rev-vdW-DF2, RPBE+D3(0), 2 runs (1 to 2 atoms): 195 to 366 s each on 8 vCPUs (AMD EPYC).", "single points in VASP, with any trials of other spin states, by r²SCAN+rVV10, HSE06+D3(BJ), 2 runs (1 to 2 atoms): 161 to 342 s each on 8 vCPUs (AMD EPYC).", "single points in VASP, with any trials of other spin states, by r²SCAN+rVV10 (1 atoms): 207 s on 8 vCPUs (AMD EPYC).", "r²SCAN+rVV10 relaxation in VASP, with any trials of other spin states (2 atoms): 161 s on 8 vCPUs (Intel Xeon)."]}